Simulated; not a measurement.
{"defect": "a vacancy of O", "passivant": "N", "place": "1.5 Å into the amorphous Al₂O₃ from interface 1, monolayer MoS₂ under amorphous Al₂O₃", "stack": "amorphous Al₂O₃ on monolayer MoS₂", "series": ["the passivants of one O vacancy (at O134, a vacancy of O) in a stack of amorphous Al₂O₃ on monolayer MoS₂, by the passivant"], "model": "The clean cell has 210 atoms and is 12.7 × 11.0 Å in the plane. It repeats 6 Å of monolayer MoS₂ and 13 Å of amorphous Al₂O₃, with no vacuum. The periodic stack alternates unstrained monolayer MoS₂ with amorphous Al₂O₃, whose outermost O atoms are 11 Å apart, across van der Waals gaps. The oxide's faces have 2.9 hydroxyl groups per nm². The oxide was melted and quenched alone, between flat walls, on the learned potential NEP89, and then annealed on the learned potential PET-MAD, while a restraint kept the film from polarising along the normal. This one was chosen from 8 that r²SCAN+rVV10 relaxed, by their energies, gaps, built-in fields and odd coordinations. r²SCAN+rVV10 aged it by keeping whichever of 168 local disturbances lowered it, and relaxed its atoms and its period. It is one model of many possible local structures. The disorder of so small a cell leaves a built-in field of about 0.4 V/nm in the film, in HSE06, which shifts its levels with depth.", "method": "Plane-wave PAW DFT in our DFT code, with waves that fade out about a cutoff of 510 eV and end at 561, the one k-point (¼, ¼, ¼) and 0.01 eV of Gaussian smearing. The meta-GGA r²SCAN and the screened hybrid HSE06 each relaxed all the atoms, at a fixed lattice. In this stack r²SCAN has rVV10 and HSE06 has D3(BJ), and the others have no dispersion. In the model that corrects for periodic images, the sheet has its bulk crystal's permittivities over one layer's spacing, and a further 0.6 Å of vacuum, with smoothed edges, parts it from the insulator on each side. That width was fitted to the far atoms' potentials in 58 charged states of such stacks with glasses, and in five with h-BN. The learned potential PET-MAD, which knows no charge, relaxed 54 starts of the bare defect and 50 with the passivant, and proposed their forms. Rough neutral single points, and then the relaxed states' orbitals, suggested which charges could be stable with the Fermi level between about -0.6 and 3.7 eV on HSE06's scale below. No charge past ±4 was tried, nor past ±2 in a cell that differs from the clean one only by an O atom or an added H. This case is an exception, as its search went on to +5. r²SCAN relaxed the likeliest forms, and any that were built by rule, with the charge +2, +1 or 0 when bare and +5, +4, +3, +2, +1, 0 or −1 with the passivant. In each charge that the bare defect or the passivated one held, it also relaxed any new form among the lowest two that another learned potential found from those forms and 32 or more distortions. For the bare and the passivated defect that search had two rounds, whose starts and forms are counted together, repeats included. The second had more and other distortions, and handed up to twice as many forms to r²SCAN. There were also starts with the guest bonded to nearby O atoms, as nitrite, sulfite or selenite, and with any H of its own as a proton beside it. In the end, in the model of the images, one Gaussian and its dipole were replaced, unless that gave a lower energy, by three Gaussian charges of either sign, at the defect's centre and 4 Å above and below it, which add up to its own and are fitted to the far atoms' potential. The forms were then ranked again. HSE06 relaxed the lowest of them, and further starts. Each charge's lowest state was then solved again with a free spin and a search for lower electronic states. A charge counts only if it stays at the defect, and its periodic images are removed by this study's own solution of Komsa and Pasquarello's model for layered dielectrics. The single points are only of the charges that HSE06 holds. So small a cell can't show a shallow level. A layer's band edges are calculated apart, in the same functional on a k-mesh, and lined up by the potential at its inner atoms. They are the bulk material's, and lack a thin layer's confinement, though a monolayer's are those of the lone sheet. A crystal's have r²SCAN's shift from spin–orbit coupling, which nothing else has, and a glass's lie in the tails of its bands. No energy has vibrations or temperature.", "known_errors": "Against 10 measured activation energies of H₂'s reaction with dangling bonds and of the H's loss, with zero-point terms, HSE06 was 0.35 eV off on average (16% of their size). That missed our marks, but beat predicting no change between like cases. The others' mean misses were: HISS 0.36 eV (17%), r²SCAN 0.39 eV (18%). At the Si and Ge of a channel, its barriers counted from H₂ in the gas were on average 0.33 eV too low (21%), and its energies to free an H atom 0.48 eV too high (18%). Some of the measured barriers count from H₂ dissolved in the oxide, which could move that first error by 0.1 eV (6%) either way. Those are all in Si, SiGe, SiC or SiO₂, and no other material's, passivant's or step's energy was checked. r²SCAN's anharmonic X–H stretches were on average 2.6% from 12 measured ones, some of them on free surfaces. That failed our check, as it did no better between like cases than predicting no change. Against 10 measured levels of dangling bonds at Si and SiC under SiO₂, HSE06 was 0.58 eV off on average (28% of the gap). That failed our check, as it did no better between like cases than predicting no change. On Si its +1/0 levels were on average 0.31 eV too low (28%), and its 0/−1 levels 0.13 eV too high (12%). On SiC those of a C adatom over a second-layer C, which may not be the measured centre, were 2.01 eV too high (62%). Against 46 measured levels of main-group defects in bulk crystals, placed in the middle of such stacks' channels, HSE06 gave a value for 43, and was 0.13 eV off on average (7% of the gap). That missed our marks, but beat predicting no change between like cases. Against 24 measured levels of transition metals placed likewise, HSE06 was 0.18 eV off on average (13% of the gap). That passed our check. Against 9 measured levels in insulators, which are less surely assigned, HSE06 gave a value for 7, and was 0.54 eV off on average (8% of the insulator's calculated gap), mostly too low. That missed our marks, but beat predicting no change between like cases. Against 36 measured valence offsets at insulators, HSE06 was 0.73 eV off on average (36% of their size), mostly too low. That missed our marks, but beat predicting no change between like cases. HSE06's isotropic hyperfine couplings were a median of 22% from 9 measured ones. That missed our marks, but beat predicting no change between like cases. This stack's HSE06 barrier for holes from MoS₂ into amorphous Al₂O₃, as a mean over its interfaces, is 2.48 eV (75%) under one laboratory's measurement, which was probably on sapphire. A 4×4 k-mesh moved r²SCAN's formation energies of seven defects by up to 0.03 eV (about 1%) in a stack on Si that is 12 Å wide, and a Si vacancy's by 0.18 eV (about 5%) in one of 11 Å. The search for forms had one round unless the method says two, and it can miss a lower one, above all in a glass. After one round, a harder search put some charge over 0.1 eV lower in r²SCAN in 18 of 70 random defects, by 0.55 eV on average (19% of those formation energies) and up to 1.3. After two, a third round did so in 8 of 50 others, by 0.47 eV on average (23% of those formation energies) and up to 1.0. A state with fewer than two unpaired electrons had our DFT code's light search for lower electronic states, and its standard one lowered none of 180 such states. In 139 defects, VASP's r²SCAN levels on the same structures differed by 0.02 eV on average (0.8% of the first layer's HSE06 gap). In 73 cases drawn at random, a wider search from another seed found a passivated form over 0.1 eV lower in r²SCAN for 21, by up to 3.44 eV (74% of its binding energy). In 69 cases, VASP's r²SCAN binding energy on the same structures differed by 0.03 eV on average (0.5%).", "notes": ["In HSE06's charge +5 the passivant has left the vacancy's neighbours, and bonds only to O115 and S43. That charge's energies and levels are those of the open vacancy with the passivant beside it.", "At a level outside the gap of monolayer MoS₂, one of the two charges would in time give its carrier to those bands. It stays at the defect here, since this thin cell's gap is wider or its own atoms hold it.", "Bare: In HSE06's charge +2 the stack has rebonded well beyond the defect, and an atom over 5 Å away has moved by over 1 Å. Its energy and levels include that rearrangement.", "Bare: In HSE06's charge +2 the whole sheet has slid along the film, as only so small a cell allows. That is in its energy.", "Bare: No vacancy was annealed. An ionic glass can close up around an ionised one, so charge +2 may reach lower forms, which would raise its levels. In two bulk cells of amorphous IGZO, anneals gained 0.5 to 0.9 eV, though much of that may have been the glass's own ageing.", "Bare: The defect may have further levels in its own layer's wider gap, since a charge whose orbital lies in the bands of monolayer MoS₂ can't be kept on it here.", "With the passivant: In HSE06 these atoms have left their sites in the clean stack, by up to 3.3 Å: in charge +5, +4 and +3, Al90 and O115. The energies and levels of such a charge include that rearrangement.", "With the passivant: In charge +2 and +1 the atoms ended in different forms in HSE06 and r²SCAN, so part of their difference is one of structure.", "With the passivant: In HSE06's charge +5, +4, +3 and +2 the stack has rebonded well beyond the defect, and an atom over 5 Å away has moved by over 1 Å. Its energy and levels include that rearrangement.", "With the passivant: In HSE06's charge +5, +4, +3, +2 and +1 the whole sheet has slid along the film, as only so small a cell allows. That is in its energy.", "With the passivant: In HSE06's charge +2 one of the stack's own H atoms has left its bond (O191–H204), which makes another defect. Its energy and levels include that reaction.", "With the passivant: In HSE06 the far atoms' potential fits the model of charge +5, +4 and +3 poorly, so its correction is less sure.", "With the passivant: The defect may have further levels in its own layer's wider gap, since a charge whose orbital lies in the bands of monolayer MoS₂ can't be kept on it here.", "With the passivant: A level within about 1 eV of an edge of amorphous Al₂O₃ may be that of a carrier which the glass traps by itself, beside the defect.", "With the passivant: In charge +5 it lies 0.4 Å into the amorphous Al₂O₃ from interface 1, monolayer MoS₂ under amorphous Al₂O₃.", "With the passivant: In charge +2 it lies 0.3 Å into the amorphous Al₂O₃ from interface 1, monolayer MoS₂ under amorphous Al₂O₃.", "With the passivant: In charge +1 it lies 0.3 Å into the amorphous Al₂O₃ from interface 1, monolayer MoS₂ under amorphous Al₂O₃.", "Bare: In a separate study, in a cell of twice the area, charge +1 didn't stay at the defect or gave no result, so it may be bound only by the small cell.", "Bare: In HSE06's charge +2 the atoms that have moved or rebonded reach nearly or right across the cell, so that form may need its own periodic images. "], "conventions": "Edges, levels and orbitals count from each functional's own valence edge of monolayer MoS₂, where that layer comes nearest to the bare defect. A built-in field makes that edge vary with depth, which moves any energy that changes the charge. A binding energy is what it takes to remove the passivant, and a reaction energy is negative where passivation gives energy off. An energy at an edge or at mid-gap has the Fermi level there in monolayer MoS₂, and each defect in its lowest held charge. Atoms keep their numbers in the clean stack, added ones follow those, and z runs across the layers. Each near atom is at its periodic image nearest the defect, so a bond may cross the cell's edge. An IAO charge is an atom's charge in our DFT code's intrinsic atomic orbitals.", "band_edges_eV": {"HSE06": {"monolayer MoS₂": {"valence": 0.0, "conduction": 2.12}, "amorphous Al₂O₃": {"valence": -0.61, "conduction": 4.83}}, "HISS": {"monolayer MoS₂": {"valence": 0.0, "conduction": 2.14}, "amorphous Al₂O₃": {"valence": -1.13, "conduction": 5.38}}, "TASK": {"monolayer MoS₂": {"valence": 0.0, "conduction": 1.76}, "amorphous Al₂O₃": {"valence": -0.1, "conduction": 6.02}}, "r²SCAN": {"monolayer MoS₂": {"valence": 0.0, "conduction": 1.73}, "amorphous Al₂O₃": {"valence": -0.09, "conduction": 4.21}}}, "binding_energy_eV": {"against a free N atom": {"with both in charge +2": {"HSE06": 1.9, "HISS": 1.16, "r²SCAN": 0.81}, "with both in charge +1": {"HSE06": 4.92, "HISS": 4.35, "r²SCAN": 4.86}, "with both in charge 0": {"HSE06": 5.93, "HISS": 5.82, "r²SCAN": 5.99}, "at the valence edge": {"HSE06": 2.61, "HISS": 2.34, "r²SCAN": 2.01}, "at mid-gap": {"HSE06": 2.65, "HISS": 1.87, "r²SCAN": 2.76}, "at the conduction edge": {"HSE06": 4.78, "HISS": 4.02, "r²SCAN": 4.6}}}, "reaction_energy_at_mid-gap_eV": {"exchanging atoms with N₂ molecules": {"HSE06": 2.26, "HISS": 2.81, "r²SCAN": 2.03}, "from NH₃, giving off 3/2 H₂": {"HSE06": 3.38, "HISS": 4.04, "r²SCAN": 3.03}}, "effect on the gap of monolayer MoS₂": {"bare, it has the charge +2 across the gap, as a fixed charge or an ionised donor; with the passivant, it has a deep level in the gap, though the search didn't reach charge +6, which may be lower": ["HSE06", "HISS", "TASK", "r²SCAN"]}, "lowest_held_charges_as_the_Fermi_level_rises_through_that_gap": {"bare": {"HSE06": ["+2"], "HISS": ["+2"], "TASK": ["+2"], "r²SCAN": ["+2"]}, "passivated": {"HSE06": ["+4", "+3", "+1", "0", "−1"], "HISS": ["+4", "+3", "+1", "0"], "TASK": ["+3", "0"], "r²SCAN": ["+3", "+1", "0", "−1"]}}, "charge_transition_levels_eV": {"bare": {"+2/+1, which are never the lowest together in HSE06": {"HSE06": 3.33, "HISS": 3.62, "TASK": 4.11, "r²SCAN": 3.02}, "+2/0": {"HSE06": 2.78, "HISS": 3.05, "TASK": 3.08, "r²SCAN": 2.48}, "+1/0, which are never the lowest together in HSE06": {"HSE06": 2.23, "HISS": 2.48, "TASK": 2.06, "r²SCAN": 1.94}}, "passivated": {"+5/+4": {"HSE06": -0.67, "HISS": -0.87, "TASK": -0.77, "r²SCAN": -0.99}, "+4/+3": {"HSE06": 0.06, "HISS": 0.01, "TASK": -0.38, "r²SCAN": -0.18}, "+3/+2, which are never the lowest together in HSE06": {"HSE06": 0.66, "HISS": 1.17, "TASK": 1.53, "r²SCAN": 1.21}, "+3/+1": {"HSE06": 0.48, "HISS": 0.8, "TASK": 0.92, "r²SCAN": 0.09}, "+2/+1, which are never the lowest together in HSE06": {"HSE06": 0.31, "HISS": 0.42, "TASK": 0.3, "r²SCAN": -1.03}, "+1/0": {"HSE06": 1.22, "HISS": 1.01, "TASK": 0.21, "r²SCAN": 0.8}, "0/−1": {"HSE06": 1.95, "HISS": 2.26, "TASK": 1.79, "r²SCAN": 1.62}}}, "agreement_of_the_functionals": {"spread_of_the_binding_energy_at_mid-gap": "0.89 eV, or 34% of HSE06's binding energy", "all_give_the_reaction_with_the_elements_one_sign": true}, "bare_at_mid-gap_in_HSE06": [{"charge": "+2", "net_spin_moment_mu_B": 0, "atoms": [{"atom": "Al82", "bonds_angstrom": {"O136": 1.697, "O154": 1.739, "O137": 1.815, "O124": 1.823}, "bond_angles_degrees": [93.6, 97.8, 98.9, 111.6, 118.7, 125.4], "iao_charge": 1.35, "iao_charge_in_the_clean_stack": 1.33}, {"atom": "Al90", "bonds_angstrom": {"O152": 1.706, "O115": 1.745, "O146": 1.827, "O144": 1.96}, "bond_angles_degrees": [92.1, 99.8, 103.9, 112.3, 118.1, 126.2], "iao_charge": 1.38, "iao_charge_in_the_clean_stack": 1.35}, {"atom": "Al88", "bonds_angstrom": {"O140": 1.756, "O127": 1.781, "O167": 1.822, "O124": 1.823}, "bond_angles_degrees": [85.1, 96.6, 103.4, 104.5, 123.6, 147.0], "iao_charge": 1.39, "iao_charge_in_the_clean_stack": 1.33}, {"atom": "Al50", "bonds_angstrom": {"O172": 1.75, "O186": 1.755, "O196": 1.806, "O155": 1.819}, "bond_angles_degrees": [87.7, 100.3, 102.9, 105.6, 116.5, 133.3], "iao_charge": 1.35, "iao_charge_in_the_clean_stack": 1.32}, {"atom": "O120", "bonds_angstrom": {"Al73": 1.744, "Al83": 1.756, "Al80": 2.284}, "bond_angles_degrees": [106.8, 113.0, 125.3], "iao_charge": -0.88, "iao_charge_in_the_clean_stack": -0.86}, {"atom": "Al73", "bonds_angstrom": {"O139": 1.74, "O120": 1.744, "O111": 1.794, "O177": 1.798}, "bond_angles_degrees": [92.3, 99.3, 102.5, 107.8, 119.0, 132.8], "iao_charge": 1.32, "iao_charge_in_the_clean_stack": 1.29}, {"atom": "O144", "bonds_angstrom": {"Al70": 1.831, "Al83": 1.845, "Al90": 1.96}, "bond_angles_degrees": [104.6, 118.5, 136.7], "iao_charge": -0.88, "iao_charge_in_the_clean_stack": -0.91}, {"atom": "O190", "bonds_angstrom": {"Al103": 1.781, "Al97": 1.807, "Al80": 1.914}, "bond_angles_degrees": [93.1, 120.6, 143.6], "iao_charge": -0.9, "iao_charge_in_the_clean_stack": -0.88}], "distances_across_the_defect_angstrom": {"Al82–Al88": 3.23, "Al90–Al88": 4.6, "Al82–Al90": 4.98}, "new_bonds_angstrom": {"Al49–O129": 2.12, "Al58–O141": 2.05, "Al82–O137": 1.81, "Al90–O144": 1.96, "Al99–O135": 1.95}, "broken_bonds_angstrom": {"Al50–O120": 2.59, "Al73–O144": 3.42, "Al73–O190": 2.57, "Al108–O135": 2.5}, "largest_move_of_a_host_atom_angstrom": {"within 5 Å": 1.69, "beyond": 1.7}, "included_correction_for_periodic_images_eV": 0.54}], "passivated_in_HSE06": [{"charge": "+5", "net_spin_moment_mu_B": 0, "atoms": [{"atom": "N211", "bonds_angstrom": {"O115": 1.122, "S43": 2.082}, "bond_angles_degrees": [111.9], "iao_charge": 0.22}, {"atom": "Al50", "bonds_angstrom": {"O172": 1.758, "O186": 1.766, "O155": 1.813, "O196": 1.839}, "bond_angles_degrees": [87.6, 100.9, 101.2, 106.2, 119.1, 130.7], "iao_charge": 1.36, "iao_charge_in_the_clean_stack": 1.32}, {"atom": "O120", "bonds_angstrom": {"Al83": 1.705, "Al73": 1.729}, "bond_angles_degrees": [120.0], "iao_charge": -0.88, "iao_charge_in_the_clean_stack": -0.86}, {"atom": "Al59", "bonds_angstrom": {"O117": 1.728, "O195": 1.728, "O185": 1.746, "O118": 1.848}, "bond_angles_degrees": [87.9, 105.3, 109.4, 110.2, 118.6, 124.3], "iao_charge": 1.39, "iao_charge_in_the_clean_stack": 1.34}, {"atom": "O115", "bonds_angstrom": {"N211": 1.122}, "iao_charge": 0.05, "iao_charge_in_the_clean_stack": -0.92}, {"atom": "Al60", "bonds_angstrom": {"O154": 1.721, "O140": 1.752, "O148": 1.757, "O195": 1.796}, "bond_angles_degrees": [86.4, 103.5, 108.1, 109.0, 109.5, 136.4], "iao_charge": 1.4, "iao_charge_in_the_clean_stack": 1.33}, {"atom": "Al68", "bonds_angstrom": {"O179": 1.821, "O157": 1.832, "O189": 1.832, "O164": 1.875, "O133": 2.074}, "iao_charge": 1.34, "iao_charge_in_the_clean_stack": 1.29}, {"atom": "O145", "bonds_angstrom": {"Al75": 1.758, "Al100": 1.819}, "bond_angles_degrees": [120.6], "iao_charge": -0.91, "iao_charge_in_the_clean_stack": -0.83}], "new_bonds_angstrom": {"S43–N211": 2.08, "Al49–O129": 1.88, "Al58–O141": 1.92, "Al75–O133": 1.8, "Al82–O137": 1.79, "Al90–O117": 1.85, "Al90–O144": 1.84, "Al94–O171": 2.19, "Al99–O135": 1.91, "O115–N211": 1.12}, "broken_bonds_angstrom": {"Al50–O120": 2.59, "Al59–O115": 4.86, "Al60–O115": 4.04, "Al68–O145": 2.4, "Al73–O144": 3.58, "Al73–O190": 2.85, "Al75–O117": 3.66, "Al78–O145": 2.82, "Al80–O120": 2.69, "Al87–O129": 2.91, "Al90–O115": 3.65, "Al100–O112": 2.67, "Al102–O137": 2.61, "Al108–O135": 2.88}, "largest_move_of_a_host_atom_angstrom": {"within 5 Å": 3.22, "beyond": 1.63}, "localised_orbitals": [{"eV": 0.1, "spin": "both", "filling": 0.0, "share_on_the_near_atoms": 0.93, "largest_shares": {"N211": 0.5, "O115": 0.35}}, {"eV": 0.84, "spin": "both", "filling": 0.0, "share_on_the_near_atoms": 0.66, "largest_shares": {"N211": 0.3, "O115": 0.15, "S43": 0.13}}], "included_correction_for_periodic_images_eV": 3.34}, {"charge": "+4", "net_spin_moment_mu_B": 1, "atoms": [{"atom": "N211", "bonds_angstrom": {"O115": 1.15}, "iao_charge": 0.14}, {"atom": "O115", "bonds_angstrom": {"N211": 1.15}, "iao_charge": -0.05, "iao_charge_in_the_clean_stack": -0.92}, {"atom": "Al50", "bonds_angstrom": {"O172": 1.759, "O186": 1.769, "O155": 1.815, "O196": 1.839}, "bond_angles_degrees": [87.4, 100.5, 100.9, 106.2, 119.0, 131.1], "iao_charge": 1.36, "iao_charge_in_the_clean_stack": 1.32}, {"atom": "O120", "bonds_angstrom": {"Al83": 1.708, "Al73": 1.729}, "bond_angles_degrees": [119.5], "iao_charge": -0.89, "iao_charge_in_the_clean_stack": -0.86}, {"atom": "Al59", "bonds_angstrom": {"O117": 1.726, "O195": 1.73, "O185": 1.748, "O118": 1.849}, "bond_angles_degrees": [87.8, 105.7, 109.0, 110.5, 119.0, 123.8], "iao_charge": 1.38, "iao_charge_in_the_clean_stack": 1.34}, {"atom": "Al60", "bonds_angstrom": {"O154": 1.718, "O140": 1.751, "O148": 1.76, "O195": 1.799}, "bond_angles_degrees": [86.3, 103.2, 107.8, 109.2, 110.4, 135.6], "iao_charge": 1.39, "iao_charge_in_the_clean_stack": 1.33}, {"atom": "Al68", "bonds_angstrom": {"O179": 1.822, "O157": 1.832, "O189": 1.834, "O164": 1.876, "O133": 2.063}, "iao_charge": 1.33, "iao_charge_in_the_clean_stack": 1.29}, {"atom": "O145", "bonds_angstrom": {"Al75": 1.758, "Al100": 1.818}, "bond_angles_degrees": [120.7], "iao_charge": -0.91, "iao_charge_in_the_clean_stack": -0.83}], "new_bonds_angstrom": {"Al49–O129": 1.88, "Al58–O141": 1.91, "Al75–O133": 1.8, "Al82–O137": 1.83, "Al90–O117": 1.86, "Al90–O144": 1.83, "Al94–O171": 2.16, "Al99–O135": 1.92, "O115–N211": 1.15}, "broken_bonds_angstrom": {"Al50–O120": 2.57, "Al59–O115": 4.49, "Al60–O115": 3.37, "Al68–O145": 2.39, "Al73–O144": 3.58, "Al73–O190": 2.88, "Al75–O117": 3.65, "Al78–O145": 2.83, "Al80–O120": 2.7, "Al87–O129": 2.9, "Al90–O115": 3.48, "Al100–O112": 2.67, "Al102–O137": 2.56, "Al108–O135": 2.88}, "largest_move_of_a_host_atom_angstrom": {"within 5 Å": 2.73, "beyond": 1.87}, "hirshfeld_spins": {"N211": 0.56, "O115": 0.33}, "hyperfine_couplings_MHz": [{"atom": "O115", "isotope": "O-17", "isotropic": -25.9, "principal_values": [-149.5, 34.2, 37.4]}, {"atom": "N211", "isotope": "N-14", "isotropic": 22.1, "principal_values": [-15.3, -12.6, 94.3]}, {"atom": "Al88", "isotope": "Al-27", "isotropic": 15.2, "principal_values": [11.9, 12.0, 21.7]}, {"atom": "O127", "isotope": "O-17", "isotropic": -4.4, "principal_values": [-7.8, -2.7, -2.7]}], "localised_orbitals": [{"eV": -1.73, "spin": "up", "filling": 1.0, "share_on_the_near_atoms": 0.5, "largest_shares": {"N211": 0.23, "O115": 0.14, "S44": 0.08, "S43": 0.05}}, {"eV": 1.23, "spin": "up", "filling": 0.0, "share_on_the_near_atoms": 0.87, "largest_shares": {"N211": 0.49, "O115": 0.28}}, {"eV": 1.57, "spin": "down", "filling": 0.0, "share_on_the_near_atoms": 0.79, "largest_shares": {"N211": 0.43, "O115": 0.25}}, {"eV": 1.94, "spin": "down", "filling": 0.0, "share_on_the_near_atoms": 0.63, "largest_shares": {"N211": 0.32, "O115": 0.17, "Mo12": 0.05}}], "included_correction_for_periodic_images_eV": 2.12}, {"charge": "+3", "net_spin_moment_mu_B": 2, "atoms": [{"atom": "N211", "bonds_angstrom": {"O115": 1.241, "Al88": 1.983}, "bond_angles_degrees": [119.0], "iao_charge": -0.09}, {"atom": "O115", "bonds_angstrom": {"N211": 1.241, "Al82": 2.048}, "bond_angles_degrees": [111.2], "iao_charge": -0.3, "iao_charge_in_the_clean_stack": -0.92}, {"atom": "Al50", "bonds_angstrom": {"O172": 1.759, "O186": 1.774, "O155": 1.815, "O196": 1.84}, "bond_angles_degrees": [86.5, 100.0, 100.6, 106.0, 120.4, 130.6], "iao_charge": 1.36, "iao_charge_in_the_clean_stack": 1.32}, {"atom": "O120", "bonds_angstrom": {"Al73": 1.723, "Al83": 1.73}, "bond_angles_degrees": [118.5], "iao_charge": -0.89, "iao_charge_in_the_clean_stack": -0.86}, {"atom": "Al59", "bonds_angstrom": {"O117": 1.722, "O195": 1.748, "O185": 1.758, "O118": 1.862}, "bond_angles_degrees": [86.9, 106.7, 107.1, 112.4, 116.9, 125.0], "iao_charge": 1.37, "iao_charge_in_the_clean_stack": 1.34}, {"atom": "Al60", "bonds_angstrom": {"O154": 1.716, "O140": 1.747, "O148": 1.778, "O195": 1.81}, "bond_angles_degrees": [85.8, 104.2, 106.0, 108.2, 111.7, 135.2], "iao_charge": 1.39, "iao_charge_in_the_clean_stack": 1.33}, {"atom": "Al73", "bonds_angstrom": {"O120": 1.723, "O139": 1.734, "O111": 1.789, "O177": 1.8}, "bond_angles_degrees": [94.3, 102.6, 107.9, 109.9, 115.3, 126.0], "iao_charge": 1.34, "iao_charge_in_the_clean_stack": 1.29}, {"atom": "O144", "bonds_angstrom": {"Al70": 1.761, "Al90": 1.833, "Al83": 1.837}, "bond_angles_degrees": [91.5, 112.9, 139.0], "iao_charge": -0.9, "iao_charge_in_the_clean_stack": -0.91}], "new_bonds_angstrom": {"Al49–O129": 1.83, "Al58–O141": 1.91, "Al75–O133": 1.8, "Al82–O115": 2.05, "Al82–O137": 1.97, "Al83–O126": 2.1, "Al88–N211": 1.98, "Al90–O117": 1.83, "Al90–O144": 1.83, "Al94–O171": 2.19, "Al99–O135": 1.94, "O115–N211": 1.24}, "broken_bonds_angstrom": {"Al50–O120": 2.54, "Al59–O115": 4.62, "Al60–O115": 3.25, "Al73–O144": 3.66, "Al73–O190": 2.89, "Al75–O117": 3.67, "Al78–O145": 2.78, "Al80–O120": 2.63, "Al87–O129": 2.96, "Al90–O115": 3.63, "Al100–O112": 2.64, "Al108–O135": 2.87}, "largest_move_of_a_host_atom_angstrom": {"within 5 Å": 2.8, "beyond": 1.85}, "hirshfeld_spins": {"N211": 1.18, "O115": 0.55}, "hyperfine_couplings_MHz": [{"atom": "O115", "isotope": "O-17", "isotropic": -30.1, "principal_values": [-68.1, -42.1, 19.9]}, {"atom": "N211", "isotope": "N-14", "isotropic": 35.9, "principal_values": [-1.0, 50.7, 58.1]}, {"atom": "Al88", "isotope": "Al-27", "isotropic": 47.2, "principal_values": [41.3, 42.2, 58.1]}, {"atom": "Al82", "isotope": "Al-27", "isotropic": 13.4, "principal_values": [10.8, 11.0, 18.5]}], "localised_orbitals": [{"eV": -1.31, "spin": "up", "filling": 1.0, "share_on_the_near_atoms": 0.72, "largest_shares": {"N211": 0.35, "O115": 0.21}}, {"eV": -0.53, "spin": "up", "filling": 1.0, "share_on_the_near_atoms": 0.57, "largest_shares": {"N211": 0.3, "O115": 0.19}}], "included_correction_for_periodic_images_eV": 0.95}, {"charge": "+2", "net_spin_moment_mu_B": 1, "atoms": [{"atom": "N211", "bonds_angstrom": {"S43": 1.558, "Al90": 1.978}, "bond_angles_degrees": [139.5], "iao_charge": -0.72}, {"atom": "Al108", "bonds_angstrom": {"O178": 1.733, "O183": 1.767, "O184": 1.807, "O137": 1.881, "O116": 1.912}, "iao_charge": 1.31, "iao_charge_in_the_clean_stack": 1.26}, {"atom": "O135", "bonds_angstrom": {"Al87": 1.797, "Al61": 1.804, "Al99": 1.956}, "bond_angles_degrees": [98.6, 104.2, 143.6], "iao_charge": -0.9, "iao_charge_in_the_clean_stack": -0.92}, {"atom": "O191", "bonds_angstrom": {"Al102": 1.724, "Al105": 1.772}, "bond_angles_degrees": [114.4], "iao_charge": -0.94, "iao_charge_in_the_clean_stack": -0.82}, {"atom": "H204", "bonds_angstrom": {"O121": 1.014}, "iao_charge": 0.39, "iao_charge_in_the_clean_stack": 0.39}], "new_bonds_angstrom": {"S43–N211": 1.56, "Al49–O129": 2.11, "Al82–O137": 1.82, "Al90–N211": 1.98, "Al99–O135": 1.96, "O121–H204": 1.01}, "broken_bonds_angstrom": {"Al108–O135": 2.56, "O191–H204": 1.61}, "largest_move_of_a_host_atom_angstrom": {"within 5 Å": 1.08, "beyond": 1.02}, "hirshfeld_spins": {"N211": 0.55, "Mo48": 0.16, "Mo42": 0.1}, "hyperfine_couplings_MHz": [{"atom": "N211", "isotope": "N-14", "isotropic": 25.1, "principal_values": [-6.9, -4.9, 87.1]}, {"atom": "O152", "isotope": "O-17", "isotropic": -14.8, "principal_values": [-40.1, -2.3, -2.1]}, {"atom": "Mo48", "isotope": "Mo-95", "isotropic": -13.7, "principal_values": [-24.6, -14.5, -2.0]}, {"atom": "S43", "isotope": "S-33", "isotropic": -20.2, "principal_values": [-21.4, -20.1, -19.0]}], "localised_orbitals": [{"eV": 0.58, "spin": "down", "filling": 0.0, "share_on_the_near_atoms": 0.6, "largest_shares": {"N211": 0.4, "Mo48": 0.13, "Mo42": 0.1, "S43": 0.09}}], "included_correction_for_periodic_images_eV": 0.39}, {"charge": "+1", "net_spin_moment_mu_B": 0, "atoms": [{"atom": "N211", "bonds_angstrom": {"S43": 1.524, "Al90": 1.912}, "bond_angles_degrees": [136.0], "iao_charge": -0.99}, {"atom": "Al108", "bonds_angstrom": {"O178": 1.728, "O183": 1.762, "O184": 1.8, "O116": 1.903, "O137": 1.906}, "iao_charge": 1.3, "iao_charge_in_the_clean_stack": 1.26}, {"atom": "O135", "bonds_angstrom": {"Al87": 1.805, "Al61": 1.808, "Al99": 1.952}, "bond_angles_degrees": [98.4, 104.7, 142.1], "iao_charge": -0.9, "iao_charge_in_the_clean_stack": -0.92}], "new_bonds_angstrom": {"S43–N211": 1.52, "Al82–O137": 1.84, "Al90–N211": 1.91, "Al99–O135": 1.95}, "broken_bonds_angstrom": {"Al108–O135": 2.52}, "largest_move_of_a_host_atom_angstrom": {"within 5 Å": 1.13, "beyond": 1.09}, "localised_orbitals": [{"eV": -0.03, "spin": "both", "filling": 1.0, "share_on_the_near_atoms": 0.58, "largest_shares": {"N211": 0.28, "Mo48": 0.11, "S43": 0.09, "Mo42": 0.09}}], "included_correction_for_periodic_images_eV": 0.09, "near_atoms_angstrom": {"N211": [-0.93, 0.14, -1.21], "Al90": [-1.73, 1.1, 0.24], "Al88": [1.98, 0.65, 0.67], "O124": [1.93, -1.14, 0.3], "Al82": [0.51, -2.23, 0.62], "O140": [1.1, 0.76, 2.18], "O115": [-1.64, 0.58, 1.93], "O154": [-0.22, -1.84, 2.14], "S43": [-0.97, 0.23, -2.73], "O127": [1.73, 2.34, 0.16], "Al60": [-0.28, -0.23, 2.9], "O152": [-1.18, 2.7, -0.02], "O136": [-0.42, -3.15, -0.45], "Al63": [0.29, 3.34, 0.52], "O146": [-3.51, 0.7, 0.02], "S13": [2.21, 0.27, -2.84], "H205": [-3.77, 0.73, -0.92], "O137": [1.43, -3.62, 1.41], "Al99": [-0.08, -3.5, 3.02], "O178": [3.61, -2.62, 2.33], "O184": [1.44, -3.16, 4.04], "Al108": [2.6, -3.91, 2.88], "Al87": [-0.76, 4.73, 3.03], "O135": [0.59, -5.23, 3.62], "O183": [3.1, -5.34, 1.99], "Al61": [1.56, -4.86, 5.1], "O116": [3.44, -4.77, 4.35]}}, {"charge": "0", "net_spin_moment_mu_B": 1, "atoms": [{"atom": "N211", "bonds_angstrom": {"Al90": 1.867, "Al82": 1.869, "Al88": 2.023}, "bond_angles_degrees": [89.3, 119.7, 130.7], "iao_charge": -0.77}], "new_bonds_angstrom": {"Al82–N211": 1.87, "Al88–N211": 2.02, "Al90–N211": 1.87}, "largest_move_of_a_host_atom_angstrom": {"within 5 Å": 0.25, "beyond": 0.1}, "hirshfeld_spins": {"N211": 0.77}, "hyperfine_couplings_MHz": [{"atom": "N211", "isotope": "N-14", "isotropic": 29.3, "principal_values": [-10.2, -9.3, 107.3]}, {"atom": "Al90", "isotope": "Al-27", "isotropic": -30.8, "principal_values": [-33.7, -32.7, -26.0]}, {"atom": "Al82", "isotope": "Al-27", "isotropic": -28.1, "principal_values": [-31.2, -30.0, -23.0]}, {"atom": "Al88", "isotope": "Al-27", "isotropic": -24.9, "principal_values": [-26.4, -25.8, -22.5]}], "localised_orbitals": [{"eV": -0.74, "spin": "down", "filling": 1.0, "share_on_the_near_atoms": 0.69, "largest_shares": {"O152": 0.32, "N211": 0.23, "O135": 0.06}}], "included_correction_for_periodic_images_eV": 0.0}, {"charge": "−1", "net_spin_moment_mu_B": 0, "atoms": [{"atom": "N211", "bonds_angstrom": {"Al82": 1.793, "Al90": 1.8, "Al88": 1.887}, "bond_angles_degrees": [89.2, 114.6, 124.1], "iao_charge": -1.19}], "new_bonds_angstrom": {"Al82–N211": 1.79, "Al88–N211": 1.89, "Al90–N211": 1.8}, "largest_move_of_a_host_atom_angstrom": {"within 5 Å": 0.2, "beyond": 0.13}, "localised_orbitals": [{"eV": -0.08, "spin": "both", "filling": 1.0, "share_on_the_near_atoms": 0.67, "largest_shares": {"N211": 0.32, "O152": 0.13}}, {"eV": 0.28, "spin": "both", "filling": 1.0, "share_on_the_near_atoms": 0.71, "largest_shares": {"N211": 0.35, "O152": 0.17, "Al82": 0.05}}, {"eV": 1.28, "spin": "both", "filling": 1.0, "share_on_the_near_atoms": 0.91, "largest_shares": {"N211": 0.67}}], "included_correction_for_periodic_images_eV": 0.16}], "higher_forms_with_the_passivant": {"charge +5": {"r²SCAN": [{"eV_higher": 0.2, "net_spin_moment_mu_B": 0, "new_bonds_angstrom": {"S43–N211": 2.12, "Al49–O129": 1.87, "Al58–O141": 1.92, "Al75–O133": 1.81, "Al82–O137": 1.81, "Al90–O117": 1.86, "Al90–O144": 1.81, "Al94–O171": 2.13, "Al99–O135": 1.93, "O115–N211": 1.13}, "broken_bonds_angstrom": {"Al50–O120": 2.53, "Al52–O127": 2.74, "Al59–O115": 4.67, "Al60–O115": 3.88, "Al68–O145": 2.42, "Al73–O144": 3.54, "Al73–O190": 2.92, "Al75–O117": 3.63, "Al78–O145": 2.77, "Al80–O120": 2.74, "Al87–O129": 2.94, "Al90–O115": 3.16, "Al100–O112": 2.67, "Al102–O137": 2.59, "Al108–O135": 2.84}}, {"eV_higher": 0.25, "net_spin_moment_mu_B": 0, "new_bonds_angstrom": {"Al58–O141": 1.96, "Al60–O147": 2.17, "Al64–O137": 1.71, "Al65–O159": 2.06, "Al67–O173": 2.0, "Al76–O135": 1.96, "Al82–O137": 1.69, "Al82–N211": 2.06, "Al90–O144": 1.87, "Al108–O198": 1.9, "O136–N211": 1.16}, "broken_bonds_angstrom": {"Al52–O127": 3.03, "Al56–O153": 2.41, "Al64–O136": 3.82, "Al67–O198": 2.68, "Al73–O144": 3.31, "Al73–O190": 2.99, "Al76–O159": 2.68, "Al80–O120": 2.77, "Al80–O126": 3.09, "Al82–O136": 2.77, "Al99–O137": 3.13, "Al100–O112": 2.89, "Al102–O137": 2.86, "Al105–O137": 2.9, "Al107–O128": 2.95, "Al108–O135": 3.31, "Al108–O137": 3.98}}]}, "charge +4": {"r²SCAN": [{"eV_higher": 0.04, "net_spin_moment_mu_B": 1, "new_bonds_angstrom": {"Al49–O129": 1.88, "Al58–O141": 1.92, "Al75–O133": 1.81, "Al82–O115": 2.24, "Al82–O137": 1.86, "Al90–O117": 1.86, "Al90–O144": 1.84, "Al94–O171": 2.16, "Al99–O135": 1.93, "O115–N211": 1.18}, "broken_bonds_angstrom": {"Al50–O120": 2.57, "Al59–O115": 4.52, "Al60–O115": 3.33, "Al68–O145": 2.41, "Al73–O144": 3.59, "Al73–O190": 2.91, "Al75–O117": 3.64, "Al78–O145": 2.77, "Al80–O120": 2.7, "Al87–O129": 2.94, "Al90–O115": 3.55, "Al100–O112": 2.68, "Al108–O135": 2.87}}]}, "charge +3": {"r²SCAN": [{"eV_higher": 0.66, "net_spin_moment_mu_B": 0, "new_bonds_angstrom": {"Al49–O129": 1.83, "Al58–O141": 1.91, "Al75–O133": 1.81, "Al82–O115": 2.01, "Al82–O137": 1.96, "Al83–O126": 2.08, "Al88–N211": 2.01, "Al90–O117": 1.83, "Al90–O144": 1.83, "Al94–O171": 2.16, "Al99–O135": 1.94, "O115–N211": 1.25}, "broken_bonds_angstrom": {"Al50–O120": 2.55, "Al59–O115": 4.7, "Al60–O115": 3.28, "Al73–O144": 3.68, "Al73–O190": 2.93, "Al75–O117": 3.66, "Al78–O145": 2.73, "Al80–O120": 2.63, "Al87–O129": 2.99, "Al90–O115": 3.69, "Al100–O112": 2.66, "Al108–O135": 2.88}}, {"eV_higher": 2.27, "net_spin_moment_mu_B": 0, "new_bonds_angstrom": {"Al49–O129": 2.14, "Al82–O137": 1.82, "Al88–N211": 2.15, "Al90–N211": 1.86, "Al99–O135": 1.99, "O152–N211": 1.47}, "broken_bonds_angstrom": {"Al108–O135": 2.53}}]}, "charge +2": {"r²SCAN": [{"eV_higher": 0.36, "net_spin_moment_mu_B": 1, "new_bonds_angstrom": {"Al49–O129": 1.82, "Al58–O141": 1.92, "Al75–O133": 1.81, "Al82–O115": 1.82, "Al83–O126": 2.1, "Al88–N211": 1.93, "Al90–O117": 1.84, "Al90–O144": 1.83, "Al94–O171": 2.15, "Al99–O135": 1.98, "O115–N211": 1.4}, "broken_bonds_angstrom": {"Al50–O120": 2.51, "Al59–O115": 4.43, "Al60–O115": 3.17, "Al73–O144": 3.66, "Al73–O190": 2.93, "Al75–O117": 3.66, "Al78–O145": 2.68, "Al80–O120": 2.68, "Al87–O129": 2.98, "Al90–O115": 3.38, "Al100–O112": 2.63, "Al108–O135": 2.89}}]}, "charge +1": {"r²SCAN": [{"eV_higher": 0.07, "net_spin_moment_mu_B": 0, "new_bonds_angstrom": {"S43–N211": 1.54, "Al49–O129": 2.15, "Al82–O137": 1.84, "Al90–N211": 1.93, "Al99–O135": 1.96}, "broken_bonds_angstrom": {"Al108–O135": 2.52}}, {"eV_higher": 0.94, "net_spin_moment_mu_B": 0, "new_bonds_angstrom": {"Al76–O135": 1.88, "Al82–N211": 1.92, "Al88–N211": 1.95, "Al90–N211": 1.91, "O140–N211": 1.64}, "broken_bonds_angstrom": {"Al76–O140": 3.05, "Al99–O137": 2.43, "Al108–O135": 2.94}}, {"eV_higher": 1.48, "net_spin_moment_mu_B": 0, "new_bonds_angstrom": {"Al49–O129": 2.12, "Al82–O137": 1.85, "Al88–N211": 1.97, "Al90–N211": 1.82, "Al99–O135": 1.97, "O152–N211": 1.73}, "broken_bonds_angstrom": {"Al108–O135": 2.53}}]}}, "run_times": ["r²SCAN relaxation in our DFT code, 19 runs (209 to 210 atoms): 71 to 868 s each on 16 vCPUs (AMD EPYC, AMD EPYC 9755, AMD EPYC 9R45, Intel Xeon, Intel Xeon 6975P-C).", "search of the defect's forms with the learned potential PET-MAD, 4 runs (209 to 210 atoms): 150 to 244 s each on 16 vCPUs (AMD EPYC, Intel Xeon).", "r²SCAN single point with a search for lower states in our DFT code, 4 runs (209 to 210 atoms): 210 to 346 s each on 16 vCPUs (AMD EPYC, Intel Xeon, Intel Xeon 6975P-C).", "r²SCAN rough single points on the proposed forms in our DFT code, 7 runs (209 to 210 atoms): 32 to 313 s each on 16 vCPUs (AMD EPYC, AMD EPYC 9755, Intel Xeon).", "relaxations with a learned potential, and not DFT, 12 runs (209 to 210 atoms): 4 to 16 s each on one shared H100.", "HSE06 relaxation in our DFT code, 4 runs (209 to 210 atoms): 489 to 911 s each on 16 vCPUs (AMD EPYC, Intel Xeon).", "HSE06 single point with a search for lower states in our DFT code (210 atoms): 40 s on one H200.", "HSE06 single point with a search for lower states in our DFT code, 3 runs (209 atoms): 1,231 to 3,158 s each on 16 vCPUs (AMD EPYC, Intel Xeon).", "r²SCAN relaxation in our DFT code, 38 runs (210 atoms): 13 to 60 s each on one H100.", "r²SCAN single point with a search for lower states in our DFT code, 8 runs (210 atoms): 12 to 31 s each on one H100.", "HSE06 relaxation in our DFT code, 10 runs (210 atoms): 18 to 49 s each on one H100.", "HSE06 single point with a search for lower states in our DFT code, 9 runs (210 atoms): 33 to 91 s each on one H100.", "HISS single point with a search for lower states in our DFT code, 3 runs (209 atoms): 1,714 to 2,744 s each on 16 vCPUs (AMD EPYC, Intel Xeon).", "HISS single point with a search for lower states in our DFT code (210 atoms): 93 s on one H200.", "TASK single point with a search for lower states in our DFT code, 4 runs (209 to 210 atoms): 248 to 455 s each on 16 vCPUs (AMD EPYC).", "HISS single point with a search for lower states in our DFT code, 7 runs (210 atoms): 49 to 223 s each on one H100.", "TASK single point with a search for lower states in our DFT code, 7 runs (210 atoms): 13 to 21 s each on one H100."]}